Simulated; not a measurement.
{"formula": "NiSeO2", "space_group": "Pm", "property": "altermagnetism and spin splitting", "method": {"name": "r²SCAN+U (U = 2.4 eV on Ni)", "program": "dft", "known_error": "Its classing of a given order agreed with a second analysis for all 137 antiferromagnets in our tests, so it is as sure as the calculated order and structure."}, "notes": ["The remaining notes are on the crystal's structure and ground state.", "r²SCAN+U can choose the wrong magnetic order, or give one to a crystal that really has none."], "caution": "The crystal's structure or ground state is in some doubt; see the notes after the results.", "values": {"is_altermagnet": false, "largest_spin_moment_within_a_sphere_μB": 1.65}, "structure": {"cell": {"a": 5.593, "b": 3.027, "c": 6.754, "beta": 110.89}, "sites": [["Ni", "1a", 0, 0, 0], ["Ni", "1b", 0.3822, 0.5, 0.3575], ["Se", "1a", 0.753, 0, 0.4288], ["Se", "1b", 0.4285, 0.5, 0.8339], ["O", "1a", 0.1626, 0, 0.3117], ["O", "1a", 0.9429, 0, 0.6882], ["O", "1b", 0.281, 0.5, 0.0241], ["O", "1b", 0.7481, 0.5, 0.9881]], "relaxed_in": "r²SCAN+U (U = 2.4 eV on Ni)", "starting_structure": "a calculated one from the Alexandria database"}, "ground_state": {"method": "r²SCAN+U", "program": "dft", "energy_above_hull_meV_per_atom": 328, "magnetic_order": "antiferromagnetic"}, "notes_on_the_results": {"notes": ["In the calculated order, spins are parallel out to 4.73 Å, and opposed in all of the Ni1–Ni2 pairs at 5.10 Å and in none at 5.23 Å. An element's sites are numbered as they come in the structure. The real crystal's pattern can be another.", "It isn't an altermagnet, since a translation takes one spin's atoms to the other's, which makes the two spins' bands the same at every k-point. None of the orders that were searched is one.", "The remaining notes are on the crystal's structure and ground state.", "The crystal comes out as a metal with its U, which suits insulators: a U favours moments, and an order of charges or orbitals that would open a gap can be missed."]}}